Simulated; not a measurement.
{"formula": "La2Pt6SnB", "space_group": "R-3m", "property": "orbital make-up of the electronic states", "method": {"name": "r²SCAN, with Löwdin's projections of the states", "program": "our DFT code", "known_error": "In our tests on 61 crystals, our DFT code and VASP agreed within 0.05 eV on a centre and 1 point on a share nine times in ten, but another choice of orbitals often changes a share by 10 to 60% of itself, and typically moves a centre by 0.1 eV, or by 0.3 for an early metal's d and 0.7 for a metal's p."}, "notes": ["Our DFT code projects the states on free atoms' orbitals, made orthogonal by Löwdin's method, and our own script averages over energy, so counts and shares are approximate.", "A shell's centre is the mean energy of the middle 80% of its filled states, over all its element's atoms, and its marks are the means around their 10% and 90% points. Its count includes its share of the bonds, so a formally empty shell has one too.", "Energies are from the Fermi level, and states are counted down to −12 eV, or −17 for La 5d, Sn 5s, Sn 5p and B 2p. A shell may have gaps between its marks, so its centre is a mean and needn't be a level. Weight in a distant band can pull a mark far out, and the centre too.", "Densities of states are of both spins, and are converged to about 5%, except beside narrow peaks and in dips. Those at the Fermi level are averaged over about 0.1 eV, so beside a steep edge they take in its tail.", "The rest of the states lies in shells that aren't named, such as most elements' outer s, or in no orbital, as between the atoms. Most metals' empty p shells aren't projected on, so their neighbours' counts and shares take in part of that weight.", "The d shell of La is wide enough to take in part of the neighbours' states, so its weight in the filled states and at the Fermi level can be too high.", "The f shell of La is empty in the free atom, so its count is mixed in from other states, and its weight in the filled states and at the Fermi level depends much on the projection.", "These states are calculated without spin–orbit coupling, which would split Pt 5d and Sn 5p."], "values": {"filled_shells": {"La 5d": {"electrons_per_atom": 2.0, "centre_eV": -3.35, "lower_mark_eV": -6.3, "upper_mark_eV": -0.7}, "La 4f": {"electrons_per_atom": 0.2, "centre_eV": -2.79, "lower_mark_eV": -5.0, "upper_mark_eV": -0.7}, "Pt 5d": {"electrons_per_atom": 8.9, "centre_eV": -3.69, "lower_mark_eV": -5.9, "upper_mark_eV": -2.0}, "Sn 5s": {"electrons_per_atom": 1.3, "centre_eV": -8.83, "lower_mark_eV": -10.0, "upper_mark_eV": -4.2}, "Sn 5p": {"electrons_per_atom": 2.8, "centre_eV": -3.92, "lower_mark_eV": -6.8, "upper_mark_eV": -0.8}, "B 2p": {"electrons_per_atom": 2.7, "centre_eV": -5.61, "lower_mark_eV": -7.7, "upper_mark_eV": -1.3}}, "states_at_the_fermi_level_per_eV_per_atom": 0.48, "mean_states_per_eV_per_atom_in_ranges_from_the_fermi_level": {"−1.5 to 0 eV": 0.34, "−0.3 to 0 eV": 0.33, "0 to 0.3 eV": 0.58, "0 to 1.5 eV": 0.46}, "shares_at_the_fermi_level_percent": {"Pt 5d": 41, "La 5d": 20, "Sn 5p": 18, "B 2p": 4, "La 4f": 3, "Sn 5s": 1, "the rest": 13}, "states_at_the_fermi_level_per_eV_per_atom_of_its_element": {"La 5d": 0.49, "La 4f": 0.074, "Pt 5d": 0.33, "Sn 5s": 0.024, "Sn 5p": 0.86, "B 2p": 0.2}}, "structure": {"cell": {"a": 5.803, "c": 19.97}, "sites": [["La", "6c", 0, 0, 0.2761], ["Pt", "18h", 0.1626, 0.8374, 0.1062], ["Sn", "3a", 0, 0, 0], ["B", "3b", 0, 0, 0.5]], "relaxed_in": "r²SCAN", "starting_structure": "a calculated one from the Alexandria database"}, "ground_state": {"method": "r²SCAN", "program": "our DFT code", "energy_above_hull_meV_per_atom": 61, "magnetic_order": "none"}, "notes_on_the_results": {"notes": ["Within 1.5 eV of the Fermi level the density of states, per eV and atom and averaged over about 0.1 eV, is highest (0.61) at the upper end of that range. Within 1.5 eV of the Fermi level it is lowest (0.19) at −0.65 eV."]}, "run_times": {"this_property": ["Our DFT code, r²SCAN single point with density of states (10 atoms, 7×7×7 k-mesh, 14×14×14 k-mesh for the density of states): 23 s on 16 vCPUs (AMD EPYC)."]}}